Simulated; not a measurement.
{"formula": "IrSn2", "space_group": "Fm-3m", "property": "orbital make-up of the electronic states", "method": {"name": "r²SCAN, with Löwdin's projections of the states", "program": "our DFT code", "known_error": "In our tests on 61 crystals, our DFT code and VASP agreed within 0.05 eV on a centre and 1 point on a share nine times in ten, but another choice of orbitals often changes a share by 10 to 60% of itself, and typically moves a centre by 0.1 eV, or by 0.3 for an early metal's d and 0.7 for a metal's p."}, "notes": ["Our DFT code projects the states on free atoms' orbitals, made orthogonal by Löwdin's method, and our own script averages over energy, so counts and shares are approximate.", "A shell's centre is the mean energy of the middle 80% of its filled states, over all its element's atoms, and its marks are the means around their 10% and 90% points. Its count includes its share of the bonds, so a formally empty shell has one too.", "Energies are from the Fermi level, and states are counted down to −12 eV, or −17 for Sn 5s and Sn 5p. A shell may have gaps between its marks, so its centre is a mean and needn't be a level. Weight in a distant band can pull a mark far out, and the centre too.", "Densities of states are of both spins, and are converged to about 5%, except beside narrow peaks and in dips. Those at the Fermi level are averaged over about 0.1 eV, so beside a steep edge they take in its tail.", "The rest of the states lies in shells that aren't named, such as most elements' outer s, or in no orbital, as between the atoms. Most metals' empty p shells aren't projected on, so their neighbours' counts and shares take in part of that weight.", "These states are calculated without spin–orbit coupling, which would split Ir 5d and Sn 5p."], "caution": "The crystal's structure or ground state is in some doubt; see the notes after the results.", "values": {"filled_shells": {"Ir 5d": {"electrons_per_atom": 8.3, "centre_eV": -2.72, "lower_mark_eV": -5.0, "upper_mark_eV": -1.1}, "Sn 5s": {"electrons_per_atom": 1.4, "centre_eV": -7.76, "lower_mark_eV": -10.4, "upper_mark_eV": -2.7}, "Sn 5p": {"electrons_per_atom": 2.5, "centre_eV": -3.82, "lower_mark_eV": -8.2, "upper_mark_eV": -0.6}}, "states_at_the_fermi_level_per_eV_per_atom": 0.4, "mean_states_per_eV_per_atom_in_ranges_from_the_fermi_level": {"−1.5 to 0 eV": 0.58, "−0.3 to 0 eV": 0.48, "0 to 0.3 eV": 0.35, "0 to 1.5 eV": 0.27}, "shares_at_the_fermi_level_percent": {"Sn 5p": 53, "Ir 5d": 29, "Sn 5s": 11, "the rest": 7}, "states_at_the_fermi_level_per_eV_per_atom_of_its_element": {"Ir 5d": 0.35, "Sn 5s": 0.064, "Sn 5p": 0.32}}, "structure": {"cell": {"a": 6.367}, "sites": [["Ir", "4a", 0, 0, 0], ["Sn", "8c", 0.25, 0.25, 0.25]], "relaxed_in": "r²SCAN", "starting_structure": "a measured one from the Crystallography Open Database"}, "ground_state": {"method": "r²SCAN", "program": "our DFT code", "energy_above_hull_meV_per_atom": 0, "magnetic_order": "none"}, "notes_on_the_results": {"notes": ["Within 1.5 eV of the Fermi level the density of states, per eV and atom and averaged over about 0.1 eV, is highest (0.73) at −0.80 eV. Within 1.5 eV of the Fermi level it is lowest (0.18) at +0.80 eV.", "The remaining notes are on the crystal's structure and ground state.", "Learned potentials relaxed some other structures of this formula and put them higher, and DFT didn't calculate them, so one may still be lower."]}, "run_times": {"this_property": ["Our DFT code, r²SCAN single point with density of states (3 atoms, 10×10×10 k-mesh, 18×18×18 k-mesh for the density of states): 8 s on 4 vCPUs (AMD EPYC)."]}}